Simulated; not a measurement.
{"formula": "Gd2Ti2O7", "space_group": "C2/m", "property": "effective masses", "method": {"name": "r²SCAN without spin–orbit coupling or phonons, as the bare bands' conductivity masses, averaged over each edge's carriers at 300 K", "program": "The DFT code and BoltzTraP2 26.3.1", "known_error": "We have no test on magnets or on bands as narrow as its electrons', whose masses depend strongly on the functional, and whose real carriers often hop as small polarons."}, "notes": ["A carrier's mass is the harmonic mean over directions.", "The distance to the next band is the least at one k-point, among the states within 0.1 eV of the edge.", "Spin–orbit coupling on its heavy atoms can change the masses markedly.", "The moments are held in their order, which a real crystal may have lost at 300 K. Another order, even of nearly the same energy, can halve or double a heavy mass.", "Coordinates of k are in the reciprocal axes of the conventional cell.", "The remaining notes are on the crystal's structure and ground state.", "In a wide-gap oxide of Ti, V, Nb, Ta, Mo or W, the gap in r²SCAN is typically 0 to 15% below the measured edge of absorption, by our tests.", "r²SCAN can choose the wrong magnetic order, or give one to a crystal that really has none."], "caution": "Some of these results are doubtful; see the notes after them.", "values": {"electron_mass_mₑ": 9.2, "electron_masses_by_direction_mₑ": {"at 37° from a": 5.8, "at 37° from the normal to the ab plane": 10, "along b": 17}, "electron_density_of_states_mass_mₑ": 15, "effective_density_of_conduction_states_at_300_K_per_cm3": 1.5e+21, "conduction_bottom_at": "zone-boundary point k = (0.5, 0.5, 0)", "distance_to_the_next_conduction_band_of_its_spin_eV": 0.01, "hole_mass_mₑ": 2.4, "hole_masses_by_direction_mₑ": {"at 33° from the normal to the bc plane": 1.3, "along b": 3.9, "at 33° from c": 5.1}, "hole_density_of_states_mass_mₑ": 3.0, "effective_density_of_valence_states_at_300_K_per_cm3": 1.3e+20, "valence_top_at": "zone-boundary point k = (0, 1, 0)", "distance_to_the_next_valence_band_of_its_spin_eV": 0.21}, "structure": {"cell": {"a": 6.938, "b": 9.421, "c": 5.216, "beta": 101.39}, "sites": [["Gd", "4g", 0, 0.3078, 0], ["Ti", "4i", 0.2406, 0, 0.4067], ["O", "2c", 0, 0, 0.5], ["O", "4i", 0.4159, 0, 0.7219], ["O", "8j", 0.2366, 0.1607, 0.2117]], "relaxed_in": "r²SCAN", "starting_structure": "a calculated one from the Alexandria database"}, "ground_state": {"method": "r²SCAN", "program": "dft", "energy_above_hull_meV_per_atom": 44, "magnetic_order": "antiferromagnetic"}, "notes_on_the_results": {"notes": ["The conduction bottom may be gadolinium's empty 4f level, as it chiefly was in 13 of the 29 crystals with Gd and a gap over 4 eV whose edges we analysed. The electrons' masses then depend strongly on where that level falls, and in one repeat a second code's was nearly three times as heavy.", "The remaining notes are on the crystal's structure and ground state.", "The crystal lies 44 meV per atom above another structure of this formula, one from the Materials Project in space group Fd-3m."]}, "run_times": {"this_property": ["r²SCAN single point with band energies, 6 runs (11 atoms, 240 k-points, spin-polarised): from 19 s (bands at 1 k-point) to 45 s (bands at 320 k-points) on 16 vCPUs (AMD EPYC), summing to 3.3 min.", "BoltzTraP2, band interpolation and Boltzmann transport (11 atoms, 12 bands, 617 irreducible k-points): 9 s on 4 vCPUs (AMD EPYC).", "Together these used 53 vCPU-minutes."]}}